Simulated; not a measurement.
{"formula": "SrCaAl4", "space_group": "F-43m", "property": "plasma frequency and Fermi velocity", "method": {"name": "r²SCAN", "program": "The DFT code and BoltzTraP2 26.3.1", "known_error": "In our tests on 28 metals, its plasma frequencies missed the measured ones by 13% in the median and were mostly too high, most of all in the magnets Fe and FeSn, at 1.7 and 2.6 times the measured."}, "notes": ["BoltzTraP2 interpolated the bands from 72 irreducible k-points. The sums over the Fermi surface are at 300 K, without spin–orbit coupling. The plasma frequency is Drude's, unscreened. All electrons are taken to have one mean free path λ, which isn't calculated. Correlations that make electrons heavier are left out."], "structure": {"cell": {"a": 8.127}, "sites": [["Sr", "4a", 0, 0, 0], ["Ca", "4c", 0.25, 0.25, 0.25], ["Al", "16e", 0.6248, 0.6248, 0.6248]], "relaxed_in": "r²SCAN", "starting_structure": "a calculated one from the Materials Project"}, "values": {"plasma_frequency_eV": 5.63, "rms_fermi_velocity_1e5_m_per_s": 7.96, "resistivity_times_mean_free_path_1e-16_ohm_m2": 12.7}, "ground_state": {"method": "r²SCAN", "program": "dft", "energy_above_hull_meV_per_atom": 18, "magnetic_order": "none"}, "notes_on_the_results": {"notes": ["On their own k-mesh, these sums have 0.43 states per eV and atom at the Fermi level."]}, "run_times": {"this_property": ["r²SCAN single point with band energies, 3 runs (6 atoms, 7×7×7 k-mesh): from 5 s (bands at 29 k-points) to 20 s (bands at 320 k-points) on 4 vCPUs, summing to 30 s.", "BoltzTraP2, band interpolation and Boltzmann transport, 2 runs (6 atoms, 4 bands): 11 s (72 irreducible k-points) and 12 s (29 irreducible k-points) on 4 vCPUs (Intel Xeon).", "Together these used 3.5 vCPU-minutes."]}}